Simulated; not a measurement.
{"formula": "CsMgAuS2", "space_group": "Cmme", "property": "band gap under pressure", "method": {"name": "r²SCAN+rVV10, from cells of slightly less and more volume with the shape and atoms relaxed, at 0 K", "program": "dft", "known_error": "In our tests of r²SCAN on nine mostly stiff crystals without moments, the gap's dE/d ln V was on average 1.0 eV from the measured one and its dE/dP 7 meV per GPa, though a soft crystal's error per GPa can be many times that."}, "notes": ["The slopes leave out spin–orbit coupling, which can change them.", "The remaining notes are on the crystal's structure and ground state.", "The gap in r²SCAN+rVV10 is typically 20 to 30% too narrow, by our tests.", "With spin–orbit coupling a gap in r²SCAN+rVV10 is usually too narrow, so it needn't be nearer the real one than the gap without."], "structure": {"cell": {"a": 6.327, "b": 14.029, "c": 5.972}, "sites": [["Cs", "4g", 0, 0.25, 0.2798], ["Mg", "4a", 0.25, 0, 0], ["Au", "4d", 0, 0, 0.5], ["S", "8m", 0, 0.1058, 0.8004]], "relaxed_in": "r²SCAN+rVV10", "starting_structure": "a calculated one, made by putting other elements into a structure from the Materials Project or the Crystallography Open Database and relaxing it with the learned potential PET-OMat"}, "values": {"gap_slope_with_pressure_meV_per_GPa": -133, "gap_slope_with_log_volume_eV": 3.71, "least_direct_gap_slope_with_log_volume_eV": 3.71, "hydrostatic_bulk_modulus_GPa": 27.9}, "ground_state": {"method": "r²SCAN+rVV10", "program": "dft", "energy_above_hull_meV_per_atom": 0, "band_gap_eV": 2.37, "band_gap_with_spin_orbit_eV": 2.17, "magnetic_order": "none"}, "notes_on_the_results": {"notes": ["With 2% less and more volume (steps of 0.02 in ln V), and the shape and atoms relaxed, the pressure changes by +0.58 and −0.53 GPa, which is a bulk modulus of 27.9 GPa. Each 1% of volume changes a by 0.37%, b by 0.38% and c by 0.25%.", "The r²SCAN+rVV10 gap changes by −75 meV when squeezed and by +74 meV when stretched, so dE/d ln V is 3.71 eV and dE/dP is −132.8 meV per GPa.", "The gap stays direct, so the least direct gap has nearly the same slope."]}, "run_times": {"this_property": ["r²SCAN+rVV10 relaxation in a fixed cell, 6 runs (10 atoms, 160 k-points): from 7 s to 25 s (both of those: 4 steps) on 16 vCPUs, summing to 86 s.", "r²SCAN+rVV10 single point with band energies, 3 runs (10 atoms, 36 k-points): from 18 s (bands at 47 k-points) to 22 s (bands at 35 k-points) on 4 vCPUs (Intel Xeon), summing to 58 s.", "Together these used 27 vCPU-minutes."]}}